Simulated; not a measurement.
{"material": "amorphous Hf₅₉Zr₄₁ oxynitride with 39% N", "nominal_atomic_percent": {"Hf": 22.07, "N": 24.41, "O": 38.18, "Zr": 15.33}, "how_its_cells_were_made": "The learned potential PET-MAD-S 1.6 cooled 6 melts of about 98 atoms (starting temperature 4300 to 4500 K) at 97 to 850 K/ps, with its pressure corrected to DFT's, to 45% of their starting temperature, and then to 300 K in a few ps. VASP, in r²SCAN+rVV10 without spin, then relaxed each glass's atoms and volume at 0 K. Springs kept the hot anions from pairing. So fast a quench leaves more disorder than a real glass has, and the composition may really crystallise or unmix.", "cell": "Number 5 of 6. One cell's values scatter about the glass's.", "atoms_in_the_cell": {"Hf": 22, "N": 24, "O": 38, "Zr": 15}, "structure": {"method": "A learned potential's quench, last relaxed in r²SCAN+rVV10 by our DFT code.", "cubic_cell_side_angstrom": 10.762, "positions_angstrom": {"Hf": [[7.07, 1.07, 0.3], [4.73, 4.75, 2.82], [1.23, 6.19, 3.29], [3.89, 7.77, 7.87], [1.89, 0.66, 8.37], [6.9, 9.96, 3.28], [8.91, 9.63, 5.89], [1.71, 3.18, 2.44], [4.22, 2.43, 7.48], [3.75, 8.01, 3.86], [4.28, 3.26, 10.53], [6.64, 2.21, 5.25], [1.51, 10.47, 4.79], [0.77, 7.44, 6.28], [9.27, 1.97, 7.83], [0.5, 8.46, 9.53], [10.38, 5.77, 0.54], [10.46, 8.89, 2.63], [6.6, 4.43, 7.5], [1.25, 0.09, 0.88], [4.25, 0.95, 2.89], [9.72, 1.41, 3.67]], "N": [[10.03, 6.75, 2.36], [0.41, 0.06, 2.86], [7.21, 7.11, 0.94], [8.53, 0.21, 7.36], [1.98, 9.87, 9.73], [8.0, 3.18, 6.68], [8.32, 2.28, 9.58], [3.25, 1.75, 9.31], [4.17, 7.71, 10.09], [8.41, 9.09, 2.24], [4.49, 8.25, 5.86], [7.31, 8.65, 6.88], [5.29, 3.63, 6.08], [5.94, 0.18, 1.83], [4.83, 5.17, 0.68], [8.23, 0.28, 4.5], [0.05, 3.43, 6.9], [4.39, 9.75, 8.13], [1.32, 5.02, 1.56], [2.23, 6.55, 7.5], [3.38, 10.02, 4.02], [10.6, 9.27, 0.52], [2.75, 1.1, 6.43], [2.68, 3.83, 7.0]], "O": [[9.03, 4.32, 1.11], [5.68, 0.46, 9.81], [2.37, 6.89, 4.93], [5.15, 6.18, 7.35], [6.79, 5.23, 2.88], [7.06, 8.25, 9.32], [2.78, 4.54, 9.85], [8.14, 7.96, 4.6], [10.69, 8.96, 4.86], [6.23, 2.87, 0.74], [2.66, 4.37, 4.11], [3.19, 0.03, 1.27], [5.69, 2.86, 3.42], [1.64, 8.1, 2.78], [10.23, 5.99, 7.39], [1.91, 9.28, 6.51], [8.32, 3.05, 4.08], [4.95, 5.94, 4.49], [5.73, 1.02, 6.94], [8.75, 1.74, 1.67], [3.65, 2.91, 1.79], [5.37, 3.52, 8.85], [0.19, 1.45, 9.09], [1.21, 6.74, 10.17], [5.53, 0.5, 4.52], [10.2, 8.53, 7.64], [5.85, 8.2, 3.55], [8.12, 10.42, 10.07], [7.74, 5.89, 6.39], [0.09, 1.07, 5.42], [9.5, 7.21, 9.91], [0.86, 2.05, 0.99], [0.19, 3.2, 3.86], [3.44, 6.41, 2.46], [7.4, 5.62, 9.01], [10.65, 4.33, 9.79], [2.44, 1.72, 3.82], [10.75, 5.98, 4.92]], "Zr": [[7.52, 3.47, 2.24], [3.62, 5.34, 5.96], [6.04, 6.53, 10.29], [8.41, 8.68, 0.21], [8.45, 7.12, 8.04], [4.09, 9.92, 10.17], [1.27, 4.78, 8.29], [6.86, 10.24, 8.29], [1.59, 2.75, 5.54], [3.0, 6.17, 0.4], [9.85, 2.7, 10.72], [6.35, 7.35, 5.54], [9.52, 4.55, 5.88], [7.99, 6.96, 2.77], [4.3, 10.34, 6.06]]}}, "density": {"method": "The volume that VASP's r²SCAN+rVV10 gave after the learned potential's quench.", "known_error": "It was 4% from the measured density (root mean square) in 45 oxide glasses and dense films.", "g_per_cm3": 8.31}, "thermal_conductivity": {"method": "Calculated by the harmonic theory of Allen and Feldman, in r²SCAN+rVV10 without spin, by our plane-wave PAW DFT code. That relaxed the cell's atoms again at its volume, to 0.003 eV/Å, and found its force constants by perturbation theory, at 500 eV and Γ. They were interpolated to 4×4×4 wavevectors, with the long-ranged forces of the Born charges. A mode's diffusivity sums its couplings to the others by the heat flux, and we gave that sum's delta function a Gaussian's standard deviation of 1.1 meV, which is four spacings of the lower half of the modes. The modes have Bose–Einstein statistics, and the structure is frozen at every temperature. Anharmonicity, the long free paths of sound waves, any electrons' heat and a film's interfaces are left out.", "known_error": "It usually reads low, and it failed its check on films. For about 55 bulk oxide glasses at room temperature, it gave a median 0.8 of the measured value, and 0.65 to 1.1 for eight in ten. About a quarter of those were measured as diffusivities, which we multiplied by our own heat capacities. For 19 oxide and nitride films the median was 0.8 too, but that range was 0.5 to 1.6, and it predicted the changes between one laboratory's films no better than assuming none. In–Zn and In–Ga–Zn oxides read 0.45 to 0.75, and no oxide of Hf or Zr could be checked. Other temperatures are nearly unchecked, and the cold values can be much lower still, as Si₃N₄'s was at 100 K.", "at_300_k_w_per_m_k": 0.847, "along_x_y_and_z_at_300_k_w_per_m_k": [0.877, 0.801, 0.862], "by_temperature_w_per_m_k": {"100 K": 0.412, "150 K": 0.575, "200 K": 0.697, "250 K": 0.785, "300 K": 0.847, "400 K": 0.923, "500 K": 0.966, "600 K": 0.991}}, "dielectric_response": {"method": "Perturbation theory in r²SCAN+rVV10 by our DFT code, on a shifted 2×2×2 mesh, with the ions' part from the harmonic modes at Γ. One soft mode can dominate that part in a cell.", "known_error": "These weren't themselves checked against measurements. In 356 oxide cells both constants were a median 2% above those of a method in VASP, whose static constant erred by about 25% against measured oxides. That one was 1.6 to 1.8 times too high for five of nine films with much La or Zr, and only 0.4 to 0.6 of the four highest measured constants, those of Nb₂O₅, SrTa₂O₆, LaLuO₃ and a bismuth borate.", "electronic_dielectric_constant": 5.94, "static_dielectric_constant": 26.0, "mean_born_charges_e": {"Hf": 5.0, "N": -3.38, "O": -2.74, "Zr": 5.02}}, "notes_on_the_results": {"remarks": ["2 of the 6 melts showed Bragg peaks at first, and ended amorphous only when cooled again, faster."]}, "run_times": ["r²SCAN+rVV10 relaxation, perturbation theory with a field and Allen–Feldman sums in our DFT code (99 atoms): 906 s on 16 vCPUs (AMD EPYC)."]}